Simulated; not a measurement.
{"series": "Responses to fields and strains: Hf0.5Zr0.5O2 with 4 X on cation sites, 2 Ti on cation sites and 2 anion vacancies, in a cell of 32 formula units, stress-free", "what_changes": "the element X", "about": "These values are gathered from the members' own records, and the series may have further members that aren't given here. A pair of members is compared in the methods that have both. The methods disagree on it if two put it in opposite orders, each by more than any stated margin, and it's otherwise too close to tell if one is within that margin. Signs are counted likewise. A percentage is null where the mean size is within the margin. Agreement between methods doesn't show that they're right.", "quantities": [{"quantity": "the polar phase's mean static permittivity", "methods_and_checks": ["DFT, for one domain at 0 K, from structures that the learned potential PET-MAD proposed. Each functional has its own relaxations. Against measurements, the static permittivity of stress-free cells in r²SCAN+rVV10 had errors of −31 to +145% (8 values) in HfO2 and its alloys and −11 to +27% (6 values) in ZrO2 and its alloys."], "members": [{"member": "Al", "note": "In r²SCAN and HSE06 the polar cell lies 25 to 28% of the way from the pure phase to the monoclinic phase, so its piezoelectric constants can be far from an undistorted one's. Of two searches for the stress-free polar phase, before any neutral vacancy was added, the less distorted cell was kept, which lay 20% of the way to another phase or variant. The other, at 33%, was 5 meV per formula unit lower in r²SCAN+rVV10.", "r²SCAN+rVV10": 23.4, "r²SCAN": 24.1, "PBEsol": 25.4, "LDA": 24.8, "HSE06": 24.3}, {"member": "Y", "note": "In PBEsol, LDA and HSE06 the polar cell lies 25% of the way from the pure phase to the antipolar phase, so its piezoelectric constants can be far from an undistorted one's.", "r²SCAN+rVV10": 24.7, "r²SCAN": 25.3, "PBEsol": 26.2, "LDA": 25.1, "HSE06": 24.5}, {"member": "La", "note": "In LDA the polar cell lies 29% of the way from the pure phase to the tetragonal phase, so its piezoelectric constants can be far from an undistorted one's.", "r²SCAN+rVV10": 26.1, "r²SCAN": 26.1, "PBEsol": 27.3, "LDA": 26.3, "HSE06": 25.0}, {"member": "Gd", "note": "In every method the polar cell lies 25 to 26% of the way from the pure phase to the antipolar phase, so its piezoelectric constants can be far from an undistorted one's.", "r²SCAN+rVV10": 24.7, "r²SCAN": 25.5, "PBEsol": 26.2, "LDA": 24.9, "HSE06": 24.8}], "agreement": {"margin": 0.2, "all methods": {"on_each_member's_sign": {"agree": 4, "disagree": 0}, "on_each_pair's_order": {"agree": 2, "disagree": 0, "too_close_to_tell": 4}}, "r²SCAN against r²SCAN+rVV10": {"on_each_member's_sign": {"agree": 4, "disagree": 0}, "on_each_pair's_order": {"agree": 5, "disagree": 0, "too_close_to_tell": 1}, "mean_difference": 0.525, "mean_absolute_difference_as_percent_of_the_mean_size": 2.1, "mean_absolute_difference_in_changes_between_members_as_percent_of_their_mean_size": 30.9}, "PBEsol against r²SCAN+rVV10": {"on_each_member's_sign": {"agree": 4, "disagree": 0}, "on_each_pair's_order": {"agree": 5, "disagree": 0, "too_close_to_tell": 1}, "mean_difference": 1.55, "mean_absolute_difference_as_percent_of_the_mean_size": 6.3, "mean_absolute_difference_in_changes_between_members_as_percent_of_their_mean_size": 29.6}, "LDA against r²SCAN+rVV10": {"on_each_member's_sign": {"agree": 4, "disagree": 0}, "on_each_pair's_order": {"agree": 4, "disagree": 0, "too_close_to_tell": 2}, "mean_difference": 0.55, "mean_absolute_difference_as_percent_of_the_mean_size": 2.2, "mean_absolute_difference_in_changes_between_members_as_percent_of_their_mean_size": 46.9}, "HSE06 against r²SCAN+rVV10": {"on_each_member's_sign": {"agree": 4, "disagree": 0}, "on_each_pair's_order": {"agree": 3, "disagree": 0, "too_close_to_tell": 3}, "mean_difference": -0.075, "mean_absolute_difference_as_percent_of_the_mean_size": 2.3, "mean_absolute_difference_in_changes_between_members_as_percent_of_their_mean_size": 77.8}}}, {"quantity": "the polar phase's e33, in C/m²", "methods_and_checks": ["DFT, for one domain at 0 K, from structures that the learned potential PET-MAD proposed. Each functional has its own relaxations. Signs are for an axis along the polarisation, as counted from the fluorite structure. This quantity wasn't checked against measurements in HfO2 or ZrO2."], "members": [{"member": "Al", "note": "In r²SCAN and HSE06 the polar cell lies 25 to 28% of the way from the pure phase to the monoclinic phase, so its piezoelectric constants can be far from an undistorted one's. Of two searches for the stress-free polar phase, before any neutral vacancy was added, the less distorted cell was kept, which lay 20% of the way to another phase or variant. The other, at 33%, was 5 meV per formula unit lower in r²SCAN+rVV10.", "r²SCAN": -2.13, "PBEsol": -2.08, "LDA": -2.0, "HSE06": -2.57}, {"member": "Y", "note": "In PBEsol, LDA and HSE06 the polar cell lies 25% of the way from the pure phase to the antipolar phase, so its piezoelectric constants can be far from an undistorted one's.", "r²SCAN": -0.58, "PBEsol": -0.62, "LDA": -0.75, "HSE06": -0.53}, {"member": "La", "note": "In LDA the polar cell lies 29% of the way from the pure phase to the tetragonal phase, so its piezoelectric constants can be far from an undistorted one's.", "r²SCAN": -0.29, "PBEsol": -0.02, "LDA": 0.13, "HSE06": -0.46}, {"member": "Gd", "note": "In every method the polar cell lies 25 to 26% of the way from the pure phase to the antipolar phase, so its piezoelectric constants can be far from an undistorted one's.", "r²SCAN": -0.63, "PBEsol": -0.66, "LDA": -0.79, "HSE06": -0.59}]}, {"quantity": "the polar phase's d33 with its plane clamped, in pm/V", "methods_and_checks": ["DFT, for one domain at 0 K, from structures that the learned potential PET-MAD proposed. Each functional has its own relaxations. Signs are for an axis along the polarisation, as counted from the fluorite structure. This quantity wasn't checked against measurements in HfO2 or ZrO2."], "members": [{"member": "Al", "note": "In r²SCAN and HSE06 the polar cell lies 25 to 28% of the way from the pure phase to the monoclinic phase, so its piezoelectric constants can be far from an undistorted one's. Of two searches for the stress-free polar phase, before any neutral vacancy was added, the less distorted cell was kept, which lay 20% of the way to another phase or variant. The other, at 33%, was 5 meV per formula unit lower in r²SCAN+rVV10. The polar phase's softest strain has a modulus of 34 GPa in r²SCAN+rVV10, 25 GPa in r²SCAN, 34 GPa in PBEsol, 50 GPa in LDA and 19 GPa in HSE06, so the constants d that involve it are uncertain.", "r²SCAN": -8.11, "PBEsol": -7.08, "LDA": -6.24, "HSE06": -11.13}, {"member": "Y", "note": "In PBEsol, LDA and HSE06 the polar cell lies 25% of the way from the pure phase to the antipolar phase, so its piezoelectric constants can be far from an undistorted one's.", "r²SCAN": -1.5, "PBEsol": -1.68, "HSE06": -1.33}, {"member": "La", "note": "In LDA the polar cell lies 29% of the way from the pure phase to the tetragonal phase, so its piezoelectric constants can be far from an undistorted one's.", "r²SCAN": -0.9, "PBEsol": -0.04, "LDA": 0.45, "HSE06": -1.41}, {"member": "Gd", "note": "In every method the polar cell lies 25 to 26% of the way from the pure phase to the antipolar phase, so its piezoelectric constants can be far from an undistorted one's.", "r²SCAN": -1.66, "PBEsol": -1.81, "HSE06": -1.52}]}, {"quantity": "the tetragonal phase's mean static permittivity", "methods_and_checks": ["DFT, for one domain at 0 K, from structures that the learned potential PET-MAD proposed. Each functional has its own relaxations. Against measurements, the static permittivity of stress-free cells in r²SCAN+rVV10 had errors of −31 to +145% (8 values) in HfO2 and its alloys and −11 to +27% (6 values) in ZrO2 and its alloys."], "members": [{"member": "Al", "note": "In every method the tetragonal cell has distorted with the cell's own period, and only 62 to 77% of the Hf and Zr that could have eight bonds keep them. That can halve its permittivity.", "r²SCAN+rVV10": 32.5, "r²SCAN": 30.2, "PBEsol": 43.8, "LDA": 34.3, "HSE06": 28.8}, {"member": "Y", "note": "In r²SCAN+rVV10, r²SCAN, PBEsol and HSE06 the tetragonal cell has distorted with the cell's own period, and only 62 to 67% of the Hf and Zr that could have eight bonds keep them. That can halve its permittivity.", "r²SCAN+rVV10": 34.1, "r²SCAN": 32.7, "PBEsol": 34.0, "LDA": 41.3, "HSE06": 30.9}, {"member": "La", "note": "In every method the tetragonal cell has distorted with the cell's own period, and only 31 to 41% of the Hf and Zr that could have eight bonds keep them. That can halve its permittivity.", "r²SCAN+rVV10": 28.0, "r²SCAN": 29.2, "PBEsol": 29.6, "LDA": 29.1, "HSE06": 28.8}, {"member": "Gd", "note": "In every method the tetragonal cell has distorted with the cell's own period, and only 46 to 72% of the Hf and Zr that could have eight bonds keep them. That can halve its permittivity.", "r²SCAN+rVV10": 33.2, "r²SCAN": 32.6, "PBEsol": 34.0, "LDA": 42.2, "HSE06": 29.9}], "agreement": {"margin": 0.3, "all methods": {"on_each_member's_sign": {"agree": 4, "disagree": 0}, "on_each_pair's_order": {"agree": 2, "disagree": 3, "too_close_to_tell": 1}}, "r²SCAN against r²SCAN+rVV10": {"on_each_member's_sign": {"agree": 4, "disagree": 0}, "on_each_pair's_order": {"agree": 5, "disagree": 0, "too_close_to_tell": 1}, "mean_difference": -0.775, "mean_absolute_difference_as_percent_of_the_mean_size": 4.3, "mean_absolute_difference_in_changes_between_members_as_percent_of_their_mean_size": 59.5}, "PBEsol against r²SCAN+rVV10": {"on_each_member's_sign": {"agree": 4, "disagree": 0}, "on_each_pair's_order": {"agree": 3, "disagree": 2, "too_close_to_tell": 1}, "mean_difference": 3.4, "mean_absolute_difference_as_percent_of_the_mean_size": 10.8, "mean_absolute_difference_in_changes_between_members_as_percent_of_their_mean_size": 184.2}, "LDA against r²SCAN+rVV10": {"on_each_member's_sign": {"agree": 4, "disagree": 0}, "on_each_pair's_order": {"agree": 5, "disagree": 1}, "mean_difference": 4.77, "mean_absolute_difference_as_percent_of_the_mean_size": 14.9, "mean_absolute_difference_in_changes_between_members_as_percent_of_their_mean_size": 153.2}, "HSE06 against r²SCAN+rVV10": {"on_each_member's_sign": {"agree": 4, "disagree": 0}, "on_each_pair's_order": {"agree": 5, "disagree": 0, "too_close_to_tell": 1}, "mean_difference": -2.35, "mean_absolute_difference_as_percent_of_the_mean_size": 8.6, "mean_absolute_difference_in_changes_between_members_as_percent_of_their_mean_size": 71.6}}}, {"quantity": "the monoclinic phase's mean static permittivity", "methods_and_checks": ["DFT, for one domain at 0 K, from structures that the learned potential PET-MAD proposed. Each functional has its own relaxations. Against measurements, the static permittivity of stress-free cells in r²SCAN+rVV10 had errors of −31 to +145% (8 values) in HfO2 and its alloys and −11 to +27% (6 values) in ZrO2 and its alloys."], "members": [{"member": "Al", "r²SCAN+rVV10": 18.6, "r²SCAN": 19.0, "PBEsol": 19.2, "LDA": 18.3, "HSE06": 18.4}, {"member": "Y", "r²SCAN+rVV10": 19.3, "r²SCAN": 20.1, "PBEsol": 20.1, "LDA": 18.8, "HSE06": 19.9}, {"member": "La", "r²SCAN+rVV10": 21.8, "r²SCAN": 22.4, "PBEsol": 23.0, "LDA": 21.9, "HSE06": 21.5}, {"member": "Gd", "r²SCAN+rVV10": 19.9, "r²SCAN": 21.6, "PBEsol": 20.7, "LDA": 19.2, "HSE06": 19.3}], "agreement": {"margin": 0.2, "all methods": {"on_each_member's_sign": {"agree": 4, "disagree": 0}, "on_each_pair's_order": {"agree": 5, "disagree": 1}}, "r²SCAN against r²SCAN+rVV10": {"on_each_member's_sign": {"agree": 4, "disagree": 0}, "on_each_pair's_order": {"agree": 6, "disagree": 0}, "mean_difference": 0.875, "mean_absolute_difference_as_percent_of_the_mean_size": 4.4, "mean_absolute_difference_in_changes_between_members_as_percent_of_their_mean_size": 40.2}, "PBEsol against r²SCAN+rVV10": {"on_each_member's_sign": {"agree": 4, "disagree": 0}, "on_each_pair's_order": {"agree": 6, "disagree": 0}, "mean_difference": 0.85, "mean_absolute_difference_as_percent_of_the_mean_size": 4.3, "mean_absolute_difference_in_changes_between_members_as_percent_of_their_mean_size": 17.6}, "LDA against r²SCAN+rVV10": {"on_each_member's_sign": {"agree": 4, "disagree": 0}, "on_each_pair's_order": {"agree": 6, "disagree": 0}, "mean_difference": -0.35, "mean_absolute_difference_as_percent_of_the_mean_size": 2.0, "mean_absolute_difference_in_changes_between_members_as_percent_of_their_mean_size": 25.5}, "HSE06 against r²SCAN+rVV10": {"on_each_member's_sign": {"agree": 4, "disagree": 0}, "on_each_pair's_order": {"agree": 5, "disagree": 1}, "mean_difference": -0.125, "mean_absolute_difference_as_percent_of_the_mean_size": 2.1, "mean_absolute_difference_in_changes_between_members_as_percent_of_their_mean_size": 36.3}}}]}